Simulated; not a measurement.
{"material": "ZrIr₂ on ZnO(10-10)", "family": "contacts to zinc oxide and gallium oxide", "design": {"semiconductor": "ZnO", "face": "(10-10)", "contact": "ZrIr2"}, "name": "ZrIr₂ on ZnO(10-10)", "semiconductor": "ZnO", "semiconductor_face": "(10-10)", "contact": "ZrIr2", "contact_structure": "relaxed from COD 1522490", "contact_space_group": "Fd-3m", "spin": "none, so any magnetic order is left out", "terminating_element": null, "segregated_element": null, "method": "Periodic cells of alternating semiconductor and contact, each with two interfaces and its own orientation of the contact, which takes the strain. The learned potential PET-MAD chose each cell's endings and arrangement. Our DFT code then relaxed all but the semiconductor's middle in r²SCAN (PAW, 480 eV). A barrier joins r²SCAN's Fermi level to the bulk's HSE06 band edges through the electrostatic potential in that middle, with spin–orbit coupling in the valence edge. It and the interface energy are means of the cell's two interfaces. The interface energy is against the bulk semiconductor and the strained contact, whose strain energy is the learned potential's, at the chemical potentials given, which are in the middle of any range that is left free, and against the pure element for any added atoms. That with no reservoir has each cell at the potentials that favour it least, of those that the two crystals allow. A relaxation has settled once its forces are under 0.12 eV/Å and the next step promises under 0.03 eV, or once they are under 0.35 eV/Å and two steps have gained under 0.03 eV.", "check_against_measurements": {"summary": "This method failed its comparison with measurements on such contacts. Against published electron barriers of 28 contacts on ZnO and β-Ga₂O₃, it was 0.57 eV off (root mean square), and 0.28 eV too low on average. The difference between two contacts was 0.75 eV off, which is worse than the 0.25 eV of predicting none, as it makes barriers vary with the metal far more than measured ones do. Compounds and interface energies are unchecked. That comparison came before the search was made to favour stoichiometric faces, and a rerun of most of its cases was still worse than predicting none. The calculated gaps of ZnO and β-Ga₂O₃ are only 2.50 and 4.19 eV, against a measured 3.35 (as quoted in Allen's thesis, University of Canterbury, 2008) and 4.88 (as quoted by Mock et al., Physical Review B 96, 245205, 2017), so hole barriers are probably too low. So these values are this method's, and aren't known to be a real contact's.", "properties": {}}, "notes": ["every interface is clean and at 0 K; the search lets the outer 3 to 4 Å of each crystal mix, which for a reactive metal can take up most or all of the contact, as that may be only 11 Å thick", "the search is short and can miss the lowest arrangement, and the barriers have no image lowering or band bending", "the k-mesh is shifted to leave out the zone's centre, so states at a band's very edge aren't sampled; a negative barrier means that the Fermi level lies in the band, and its size is rough", "VASP supplied the band edges' small steps from the k-mesh to the true extrema, and the spin–orbit shift", "in choosing the cells, any more or less O than a stoichiometric face has was priced at whichever end of the semiconductor's range of chemical potentials favours it least"], "caution": "Some of these results are doubtful; see the notes after them.", "electron_barrier_eV": -0.46, "hole_barrier_eV": 2.96, "hse06_band_gap_eV": 2.5, "interface_energy_J_per_m2": -0.17, "interface_energy_with_no_reservoir_J_per_m2": 0.97, "values_are": "means over the cells", "cells_without_a_result": 0, "barrier_standard_error_eV": 0.33, "barrier_standard_error_is": "from the difference between a cell's two interfaces", "chemical_potentials_against_the_elements_eV": {"Zn": -1.64, "O": -1.64, "Zr": -1.12, "Ir": -0.56}, "cells": [{"contact_face": "(100)", "contact_strains_percent": [0.1, -7.0], "area_angstrom2": 50.8, "formula": "Ir24O48Zn47Zr17", "electron_barrier_eV": -0.46, "hole_barrier_eV": 2.96, "interface_energy_J_per_m2": -0.17, "rough_electron_barriers_at_the_semiconductors_upper_and_lower_faces_from_the_field_in_its_middle_eV": [-0.12, -0.79], "k_mesh": [6, 4, 1], "largest_force_eV_per_angstrom": 0.11, "relaxation_settled": true, "thickest_mixed_layer_angstrom": 2.7, "contact_atoms": 41, "contact_atoms_over_3.6_angstrom_from_the_semiconductors": 22, "structure_from_the_learned_potential": {"lattice_angstrom": [[0.0, 5.226, 0.0], [-9.716, 0.0, 0.0], [-4.752, 2.745, 36.357]], "species": ["Ir", "Ir", "Ir", "Ir", "Zr", "Zr", "Ir", "Ir", "Ir", "Ir", "Zr", "Zn", "Zn", "Zr", "Zr", "Zn", "O", "Zr", "O", "O", "O", "O", "Zn", "Zn", "O", "Zn", "O", "Zn", "Zn", "O", "O", "Zn", "Zn", "O", "Zn", "O", "Zn", "O", "Zn", "O", "Zn", "O", "Zn", "O", "Zn", "O", "Zn", "O", "Zn", "O", "Zn", "O", "Zn", "O", "Zn", "O", "Zn", "O", "Zn", "O", "Zn", "O", "Zn", "O", "Zn", "O", "Zn", "O", "Zn", "O", "Zn", "O", "Zn", "O", "Zn", "O", "Zn", "O", "Zn", "O", "Zn", "Zn", "Zn", "O", "O", "O", "Zn", "O", "Zn", "Zn", "O", "O", "O", "Zn", "O", "Zn", "Zn", "O", "Zn", "O", "O", "O", "Zr", "Zn", "O", "O", "Zn", "Zn", "Zn", "O", "Zr", "Zr", "Ir", "Ir", "Ir", "Ir", "Zr", "Zr", "Ir", "Ir", "Ir", "Ir", "Zr", "Zr", "Ir", "Ir", "Ir", "Ir", "Zr", "Zr", "Ir", "Ir", "Ir", "Ir", "Zr", "Zr"], "cartesian_positions_angstrom": [[-7.89, 4.019, -14.388], [-3.048, 3.916, -14.36], [-8.077, 1.372, -14.108], [-3.363, 1.246, -14.173], [-5.582, 2.641, -13.464], [-0.761, 2.621, -13.267], [-6.178, 0.036, -12.662], [-1.745, 0.092, -12.394], [-3.183, 2.505, -11.774], [-7.925, 2.804, -11.719], [-8.75, 0.159, -11.722], [-5.628, 3.549, -10.862], [-0.905, 3.539, -10.713], [-4.986, 0.94, -10.423], [-1.674, 1.02, -9.958], [-3.342, 3.479, -9.464], [-9.383, 0.708, -9.384], [-8.004, 2.277, -9.119], [-3.424, 0.332, -9.14], [-6.528, 0.875, -9.09], [-9.52, 3.098, -7.641], [-6.676, 3.176, -7.555], [-9.642, 5.06, -7.515], [-6.476, 5.11, -7.404], [-3.258, 3.216, -7.489], [-3.276, 5.187, -7.172], [-1.521, 0.588, -6.625], [-1.553, 2.593, -6.663], [-4.947, 2.59, -6.636], [-8.115, 0.586, -6.531], [-4.93, 0.617, -6.47], [-8.119, 2.541, -6.316], [-4.865, -0.034, -4.591], [-4.872, 3.219, -4.745], [-1.608, -0.012, -4.654], [-1.601, 3.224, -4.776], [-8.096, 0.026, -4.617], [-8.098, 3.289, -4.598], [-6.478, 2.62, -3.74], [-6.478, 0.64, -3.74], [-3.239, 2.62, -3.74], [-3.239, 0.64, -3.74], [0.0, 2.62, -3.74], [0.0, 0.64, -3.74], [-3.239, 0.008, -1.87], [-3.239, 3.253, -1.87], [0.0, 0.008, -1.87], [0.0, 3.253, -1.87], [-6.478, 0.008, -1.87], [-6.478, 3.253, -1.87], [-4.858, 2.62, -0.935], [-4.858, 0.64, -0.935], [-1.619, 2.62, -0.935], [-1.619, 0.64, -0.935], [-8.097, 2.62, -0.935], [-8.097, 0.64, -0.935], [-1.619, 0.008, 0.935], [-1.619, 3.253, 0.935], [-8.097, 0.008, 0.935], [-8.097, 3.253, 0.935], [-4.858, 0.008, 0.935], [-4.858, 3.253, 0.935], [-3.239, 2.62, 1.87], [-3.239, 0.64, 1.87], [0.0, 2.62, 1.87], [0.0, 0.64, 1.87], [-6.478, 2.62, 1.87], [-6.478, 0.64, 1.87], [0.0, 0.008, 3.74], [0.0, 3.253, 3.74], [-6.478, 0.008, 3.74], [-6.478, 3.253, 3.74], [-3.239, 0.008, 3.74], [-3.239, 3.253, 3.74], [-1.62, 2.622, 4.668], [-1.62, 0.636, 4.704], [-8.104, 2.598, 4.612], [-8.1, 0.625, 4.693], [-4.849, 2.611, 4.634], [-4.858, 0.633, 4.687], [-4.835, 5.208, 6.526], [-1.62, 5.223, 6.554], [-8.138, 5.208, 6.544], [-8.126, 3.236, 6.479], [-4.803, 3.231, 6.526], [-1.616, 3.239, 6.569], [-6.479, 2.578, 7.25], [-6.482, 0.614, 7.468], [0.006, 2.596, 7.448], [-3.21, 2.594, 7.495], [-3.245, 0.61, 7.532], [-0.013, 0.615, 7.559], [-6.518, 3.244, 9.111], [-6.403, 5.22, 9.293], [-9.483, 3.268, 9.288], [-3.238, 5.215, 9.378], [-0.135, 5.214, 9.411], [-3.268, 3.216, 9.404], [-4.885, 2.581, 10.199], [-4.881, 0.585, 10.372], [-8.072, 0.623, 10.385], [-1.684, 0.681, 10.401], [-7.962, 2.659, 10.457], [-1.973, 2.658, 10.83], [-6.131, 3.128, 11.614], [-8.995, 3.539, 11.918], [-2.04, 4.999, 12.17], [-4.697, 0.211, 12.342], [-8.138, 0.053, 12.38], [-0.481, 0.744, 13.164], [-0.492, 2.722, 13.368], [-5.619, 2.817, 13.518], [-3.322, 1.493, 14.078], [-3.318, 4.147, 14.324], [-7.531, 1.293, 14.463], [-7.998, 4.021, 14.663], [-0.662, 0.102, 15.224], [-5.43, 0.163, 15.491], [-1.676, 2.807, 15.866], [-6.583, 2.894, 16.438], [-4.094, 2.467, 16.432], [-8.987, 2.23, 16.368], [-3.068, 5.064, 17.269], [-7.986, 5.094, 17.383], [-0.541, 3.774, 18.186], [-5.248, 3.789, 18.459], [-0.915, 1.178, 18.058], [-5.586, 1.157, 18.216], [-3.082, 2.441, 19.16], [-7.873, 2.487, 19.121], [-9.417, 0.253, 20.226], [-4.571, 0.233, 20.482], [-2.166, 4.968, 19.923], [-6.976, 4.944, 20.046], [-0.616, 2.768, 20.985], [-5.461, 2.755, 21.264]]}, "structure_relaxed_in_r2scan": {"lattice_angstrom": [[0.0, 5.226, 0.0], [-9.716, 0.0, 0.0], [-4.728, 2.806, 36.422]], "species": ["Ir", "Ir", "Ir", "Ir", "Zr", "Zr", "Ir", "Ir", "Ir", "Ir", "Zr", "Zn", "Zn", "Zr", "Zr", "Zn", "O", "Zr", "O", "O", "O", "O", "Zn", "Zn", "O", "Zn", "O", "Zn", "Zn", "O", "O", "Zn", "Zn", "O", "Zn", "O", "Zn", "O", "Zn", "O", "Zn", "O", "Zn", "O", "Zn", "O", "Zn", "O", "Zn", "O", "Zn", "O", "Zn", "O", "Zn", "O", "Zn", "O", "Zn", "O", "Zn", "O", "Zn", "O", "Zn", "O", "Zn", "O", "Zn", "O", "Zn", "O", "Zn", "O", "Zn", "O", "Zn", "O", "Zn", "O", "Zn", "Zn", "Zn", "O", "O", "O", "Zn", "O", "Zn", "Zn", "O", "O", "O", "Zn", "O", "Zn", "Zn", "O", "Zn", "O", "O", "O", "Zr", "Zn", "O", "O", "Zn", "Zn", "Zn", "O", "Zr", "Zr", "Ir", "Ir", "Ir", "Ir", "Zr", "Zr", "Ir", "Ir", "Ir", "Ir", "Zr", "Zr", "Ir", "Ir", "Ir", "Ir", "Zr", "Zr", "Ir", "Ir", "Ir", "Ir", "Zr", "Zr"], "cartesian_positions_angstrom": [[-7.951, 4.034, -14.414], [-3.148, 3.96, -14.387], [-8.103, 1.42, -14.058], [-3.327, 1.271, -14.227], [-5.607, 2.599, -13.452], [-0.805, 2.634, -13.246], [-6.186, -0.011, -12.702], [-1.802, 0.101, -12.372], [-3.238, 2.599, -11.777], [-7.959, 2.831, -11.661], [-8.831, 0.162, -11.802], [-5.64, 3.496, -10.874], [-0.905, 3.554, -10.695], [-4.976, 0.867, -10.51], [-1.686, 1.041, -9.965], [-3.336, 3.485, -9.472], [-9.415, 0.69, -9.369], [-8.011, 2.239, -9.138], [-3.421, 0.334, -9.155], [-6.48, 0.884, -9.131], [-9.517, 3.099, -7.64], [-6.667, 3.181, -7.583], [-9.626, 5.052, -7.519], [-6.468, 5.112, -7.441], [-3.262, 3.22, -7.493], [-3.273, 5.186, -7.178], [-1.517, 0.593, -6.639], [-1.545, 2.596, -6.669], [-4.951, 2.587, -6.644], [-8.098, 0.593, -6.542], [-4.929, 0.618, -6.478], [-8.104, 2.556, -6.33], [-4.867, -0.033, -4.607], [-4.873, 3.219, -4.745], [-1.606, -0.006, -4.674], [-1.602, 3.228, -4.777], [-8.096, 0.029, -4.635], [-8.098, 3.289, -4.598], [-6.478, 2.62, -3.74], [-6.478, 0.64, -3.74], [-3.239, 2.62, -3.74], [-3.239, 0.64, -3.74], [0.0, 2.62, -3.74], [0.0, 0.64, -3.74], [-3.239, 0.008, -1.87], [-3.239, 3.253, -1.87], [0.0, 0.008, -1.87], [0.0, 3.253, -1.87], [-6.478, 0.008, -1.87], [-6.478, 3.253, -1.87], [-4.858, 2.62, -0.935], [-4.858, 0.64, -0.935], [-1.619, 2.62, -0.935], [-1.619, 0.64, -0.935], [-8.097, 2.62, -0.935], [-8.097, 0.64, -0.935], [-1.619, 0.008, 0.935], [-1.619, 3.253, 0.935], [-8.097, 0.008, 0.935], [-8.097, 3.253, 0.935], [-4.858, 0.008, 0.935], [-4.858, 3.253, 0.935], [-3.239, 2.62, 1.87], [-3.239, 0.64, 1.87], [0.0, 2.62, 1.87], [0.0, 0.64, 1.87], [-6.478, 2.62, 1.87], [-6.478, 0.64, 1.87], [0.0, 0.008, 3.74], [0.0, 3.253, 3.74], [-6.478, 0.008, 3.74], [-6.478, 3.253, 3.74], [-3.239, 0.008, 3.74], [-3.239, 3.253, 3.74], [-1.62, 2.621, 4.676], [-1.619, 0.634, 4.705], [-8.104, 2.599, 4.621], [-8.098, 0.624, 4.695], [-4.849, 2.612, 4.642], [-4.859, 0.634, 4.684], [-4.84, 5.213, 6.534], [-1.618, 5.224, 6.566], [-8.131, 5.208, 6.558], [-8.136, 3.237, 6.483], [-4.814, 3.237, 6.524], [-1.619, 3.24, 6.57], [-6.486, 2.584, 7.269], [-6.48, 0.62, 7.481], [-0.002, 2.592, 7.468], [-3.22, 2.599, 7.508], [-3.248, 0.616, 7.525], [-0.006, 0.611, 7.564], [-6.527, 3.263, 9.117], [-6.386, 5.223, 9.323], [-9.519, 3.254, 9.308], [-3.236, 5.231, 9.389], [-0.115, 5.207, 9.438], [-3.275, 3.232, 9.4], [-4.884, 2.591, 10.212], [-4.864, 0.597, 10.399], [-8.061, 0.619, 10.393], [-1.674, 0.698, 10.386], [-7.963, 2.647, 10.463], [-1.87, 2.687, 10.748], [-6.16, 3.072, 11.621], [-8.951, 3.544, 11.932], [-2.018, 4.972, 12.141], [-4.631, 0.205, 12.385], [-8.058, 0.026, 12.446], [-0.5, 0.765, 13.158], [-0.478, 2.739, 13.369], [-5.62, 2.76, 13.516], [-3.286, 1.393, 14.289], [-3.312, 4.043, 14.176], [-7.554, 1.273, 14.537], [-7.959, 3.97, 14.721], [-0.662, 0.116, 15.224], [-5.412, 0.13, 15.451], [-1.67, 2.881, 15.886], [-6.594, 2.816, 16.53], [-4.104, 2.622, 16.453], [-9.027, 2.211, 16.421], [-3.064, 5.071, 17.289], [-7.962, 5.084, 17.369], [-0.537, 3.86, 18.163], [-5.324, 3.76, 18.588], [-0.92, 1.267, 18.192], [-5.44, 1.115, 18.211], [-3.11, 2.414, 19.212], [-7.864, 2.51, 19.129], [-9.491, 0.245, 20.331], [-4.608, 0.235, 20.586], [-2.217, 4.921, 19.944], [-7.022, 5.13, 20.039], [-0.634, 2.791, 21.028], [-5.473, 2.821, 21.309]]}}], "notes_on_the_results": {"notes": ["in cell 1 one or more of the contact's atoms have at least four O neighbours, as in their oxide, which the mixed layer's thickness can miss; the barrier is that of this reacted interface", "at electron barriers under 0.37 eV the Fermi level is inside r²SCAN's own conduction band, whose electrons may hold the barrier up", "in its cell the two crystals have mixed, so the interface isn't abrupt: the barrier there is that of the mixed layer found, and not of the contact's own crystal and face, and the interface energy includes the heat of that reaction, as far as this thin cell and short search let it go", "the search could add or remove atoms at the chemical potentials given, as if from a reservoir, and the interface energy includes what that gained; had the two crystals been their only source, with pure elements left over, the same cells would give 0.97 J/m², or less if those elements reacted in turn"]}, "run_times": ["structure search with the learned potential PET-MAD (136 atoms): 937 s on 16 vCPUs (AMD EPYC).", "r²SCAN relaxation in our DFT code (136 atoms): 494 s on 16 vCPUs (AMD EPYC).", "r²SCAN single point in our DFT code (136 atoms): 888 s on 16 vCPUs (AMD EPYC)."]}